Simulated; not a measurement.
{"formula": "Ta3VMn2", "space_group": "P4/mmm", "property": "plasma frequency and Fermi velocity", "method": {"name": "r²SCAN", "program": "The DFT code and BoltzTraP2 26.3.1", "known_error": "In our tests on 28 metals, its plasma frequencies missed the measured ones by 13% in the median and were mostly too high, most of all in the magnets Fe and FeSn, at 1.7 and 2.6 times the measured."}, "notes": ["BoltzTraP2 interpolated the bands from 5061 irreducible k-points. The sums over the Fermi surface are at 300 K, without spin–orbit coupling. The plasma frequency is Drude's, unscreened. All electrons are taken to have one mean free path λ, which isn't calculated. Correlations that make electrons heavier are left out.", "These are the figures of the magnetic order that is given, and can change much with that order."], "caution": "The crystal's structure or ground state is in some doubt; see the notes after the results.", "structure": {"cell": {"a": 3.064, "c": 9.363}, "sites": [["Ta", "1a", 0, 0, 0], ["Ta", "2g", 0, 0, 0.3238], ["V", "1d", 0.5, 0.5, 0.5], ["Mn", "2h", 0.5, 0.5, 0.1617]], "relaxed_in": "r²SCAN", "starting_structure": "a calculated one from the Alexandria database"}, "values": {"plasma_frequency_eV": 4.62, "rms_fermi_velocity_1e5_m_per_s": 4.82, "resistivity_times_mean_free_path_1e-16_ohm_m2": 11.6, "lowest_plasma_frequency_eV": 3.58, "highest_plasma_frequency_eV": 5.06, "resistivity_times_mean_free_path_along_best_axis_1e-16_ohm_m2": 9.85, "resistivity_times_mean_free_path_along_worst_axis_1e-16_ohm_m2": 18.3}, "ground_state": {"method": "r²SCAN", "program": "dft", "energy_above_hull_meV_per_atom": 52, "magnetic_order": "antiferromagnetic"}, "notes_on_the_results": {"notes": ["The plasma frequency is 5.06 eV in the ab plane and 3.58 along c, with a root mean square of 4.62. On their own k-mesh, these sums have 0.51 states per eV and atom at the Fermi level.", "The resistivity times λ is 9.85 × 10⁻¹⁶ Ω m² in the ab plane and 18.3 along c, with a harmonic mean of 11.6.", "The remaining notes are on the crystal's structure and ground state.", "Only some starts reach its moments, and DFT often gives such a metal moments that the real one lacks, so this one's may not be real."]}, "run_times": {"this_property": ["r²SCAN single point with band energies, 23 runs (12 atoms, 512 k-points, spin-polarised): from 21 s (bands at 60 k-points) to 88 s (bands at 562 k-points) on 16 vCPUs, summing to 17 min.", "BoltzTraP2, band interpolation and Boltzmann transport, 5 runs (12 atoms): from 5 s (20 bands, 60 irreducible k-points) to 33 s (20 bands, 1,826 irreducible k-points) on 4 vCPUs (AMD EPYC), summing to 61 s.", "BoltzTraP2, band interpolation and Boltzmann transport (12 atoms, 20 bands, 5,061 irreducible k-points): 2.5 min on 32 vCPUs (AMD EPYC).", "Together these used 5.9 vCPU-hours."]}}